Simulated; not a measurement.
{"formula": "Mg2ZrPd9", "space_group": "P4/mmm", "property": "electric field gradients and quadrupole couplings", "method": {"name": "r²SCAN", "program": "our DFT code", "known_error": "In our tests on 74 crystals, 83 quadrupole couplings of various elements lay typically 10% from the measured ones, and within 25% four times in five, though small ones can be far off."}, "notes": ["The gradients are for atoms at rest. Vzz is the tensor's principal value of largest size. A coupling is the size of eQVzz/h, for the isotope's tabulated quadrupole moment Q (Stone, IAEA, INDC(NDS)-0833, 2021). A site's number counts its element's sites in the structure's order."], "caution": "Some of these results are doubtful; see the notes after them.", "values": {"sites": {"Mg": {"Vzz_1e21_V_per_m2": 0.1, "asymmetry": 0.0, "Vzz_axis": "along c", "isotope": "25Mg", "quadrupole_coupling_size_MHz": 0.475, "highest_NQR_line_MHz": 0.143}, "Zr": {"Vzz_1e21_V_per_m2": -0.73, "asymmetry": 0.0, "isotope": "91Zr", "quadrupole_coupling_size_MHz": 3.1, "highest_NQR_line_MHz": 0.931}, "Pd1": {"Vzz_1e21_V_per_m2": -10.6, "asymmetry": 0.0, "isotope": "105Pd", "quadrupole_coupling_size_MHz": 169, "highest_NQR_line_MHz": 50.8}, "Pd2": {"Vzz_1e21_V_per_m2": 2.99, "asymmetry": 0.53, "isotope": "105Pd", "quadrupole_coupling_size_MHz": 47.7, "highest_NQR_line_MHz": 13.6}, "Pd3": {"Vzz_1e21_V_per_m2": -2.92, "asymmetry": 0.0, "isotope": "105Pd", "quadrupole_coupling_size_MHz": 46.5, "highest_NQR_line_MHz": 14.0}, "Pd4": {"Vzz_1e21_V_per_m2": -6.88, "asymmetry": 0.13, "isotope": "105Pd", "quadrupole_coupling_size_MHz": 110, "highest_NQR_line_MHz": 32.8}}}, "structure": {"cell": {"a": 3.964, "c": 11.834}, "sites": [["Mg", "2g", 0, 0, 0.3376], ["Zr", "1a", 0, 0, 0], ["Pd", "1c", 0.5, 0.5, 0], ["Pd", "2e", 0, 0.5, 0.5], ["Pd", "2h", 0.5, 0.5, 0.3329], ["Pd", "4i", 0, 0.5, 0.1678]], "relaxed_in": "r²SCAN", "starting_structure": "a calculated one from the Alexandria database"}, "ground_state": {"method": "r²SCAN", "program": "our DFT code", "energy_above_hull_meV_per_atom": 13, "magnetic_order": "none"}, "notes_on_the_results": {"notes": ["The gradient at Pd1, Pd2, Pd3 and Pd4 is what is left of large parts that cancel. In our repeats of gradients over 0.3 × 10²¹ V/m² that passed our other checks, our DFT code's and VASP's sizes differed by over a quarter at 3 of 36 sites of Pd and 12 of 55 of Pt.", "At Zr, Pd1, Pd2, Pd3 and Pd4, a coarser mesh of k-points may change the gradient by up to a quarter, or by 0.04 × 10²¹ V/m² where it is small."]}, "run_times": {"this_property": ["Our DFT code, r²SCAN single point with electric field gradients (12 atoms, 1,014 k-points): 13 s on 16 vCPUs (AMD EPYC).", "Our DFT code, r²SCAN single point with electric field gradients (12 atoms, 486 k-points): 26 s on 4 vCPUs (AMD EPYC).", "Together these used 5.2 vCPU-minutes."]}}